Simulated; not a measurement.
{"formula": "Pd2Sc2O7", "space_group": "Fd-3m", "property": "elastic stiffness", "method": {"name": "r²SCAN, from the stresses under strains of about 1% with the atoms relaxed, at 0 K", "program": "dft", "known_error": "In our tests of r²SCAN on semiconductors and insulators without moments, the bulk modulus was typically 6% from the measured one (167 crystals), and the shear modulus 4%, mostly too high (57)."}, "notes": ["The constants are the independent ones, in Voigt's notation.", "The first three moduli are a polycrystal's, as Hill's means of Reuss's and Voigt's bounds, and they give the sound speeds and the Debye temperature. The hydrostatic bulk modulus is a single crystal's, in the limit of zero pressure. The minimum conductivity is Cahill's estimate of what vibrations alone would carry in the same solid fully disordered, at high temperature, and isn't the crystal's.", "An elastically stable crystal can still have unstable vibrations.", "The remaining notes are on the crystal's structure and ground state.", "In our tests on compounds of Rh, Ir, Pd, Pt or Au with oxygen or a halogen, the gap in r²SCAN was typically 30 to 50% narrower than HSE06's, which may itself be too wide."], "structure": {"origin_choice": 2, "cell": {"a": 9.809}, "sites": [["Pd", "16c", 0, 0, 0], ["Sc", "16d", 0.5, 0.5, 0.5], ["O", "8b", 0.375, 0.375, 0.375], ["O", "48f", 0.3468, 0.125, 0.125]], "relaxed_in": "r²SCAN", "starting_structure": "a calculated one from the Alexandria database"}, "values": {"bulk_modulus_GPa": 217, "shear_modulus_GPa": 112, "young_modulus_GPa": 288, "poisson_ratio": 0.28, "elastically_stable": true, "elastic_constants_GPa": {"C11": 381, "C12": 135, "C44": 106}, "density_g_per_cm3": 5.84, "hydrostatic_bulk_modulus_GPa": 217, "bulk_modulus_bounds_GPa": [217, 217], "shear_modulus_bounds_GPa": [112, 113], "universal_anisotropy_index": 0.03, "bulk_over_shear_modulus": 1.93, "young_moduli_along_x_y_z_GPa": [310, 310, 310], "linear_compressibilities_along_x_y_z_per_TPa": [1.53, 1.53, 1.53], "longitudinal_sound_speed_km_per_s": 7.93, "transverse_sound_speed_km_per_s": 4.39, "mean_sound_speed_km_per_s": 4.89, "debye_temperature_K": 660, "minimum_lattice_thermal_conductivity_W_per_m_K": 1.9}, "ground_state": {"method": "r²SCAN", "program": "dft", "energy_above_hull_meV_per_atom": 0, "magnetic_order": "none"}, "run_times": {"this_property": ["r²SCAN relaxation in a fixed cell for the elastic constants, 2 runs (22 atoms, 5×5×5 k-mesh, 4 steps): 14 to 21 s each on 16 vCPUs (AMD EPYC)."]}}